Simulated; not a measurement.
{"formula": "GaTe", "space_group": "P6_3/mmc", "property": "thermal expansion", "method": {"name": "the quasi-harmonic approximation to first order (Grüneisen's relation), by finite displacements in r²SCAN+rVV10", "program": "The DFT code for the forces and stresses, with our own scripts for the phonons and their sums", "known_error": "In our test of r²SCAN+rVV10 on four simple layered crystals, none of them a halide, a metal or a magnet, the mean coefficient was up to 15% from the measured one, and an axis's up to a third."}, "notes": ["The phonons are frozen waves at the 3 distinct wavevectors of a superlattice 12.2 Å across, in supercells of up to 24 atoms, with the crystal pulled and pushed by up to 0.8%. The modes that bend and part the layers lie in a small part of the zone, so our own scripts interpolate the force constants to a dense mesh, leaving out the long-range field of any polar mode.", "The modes and the stiffness are kept as at 0 K, so above 300 K a real crystal's coefficient usually rises further than these do.", "The listed modes are at the volume of 0 K, and their Grüneisen parameters are for pressure from all sides. A single mode's is less sure than a group's, above all at a low frequency.", "Left out are defects, melting and other changes of phase, and any anharmonicity beyond the modes' shift with strain.", "A mean coefficient is over the directions, and at one temperature unless a range is named. The bulk moduli are Reuss's bound. Those at 0 and 300 K are the static lattice's at those temperatures' volumes, so they have only the softening that comes from swelling. The modes are grouped by frequency, and their Grüneisen parameters are weighted by heat capacity. Those, the thermal pressures and any compliances are at the volume of 0 K with zero-point motion, and the mean coefficient is the thermal pressure over three times the modulus there.", "Wavevectors q are in the reciprocal axes of the conventional cell.", "The values leave out spin–orbit coupling.", "The remaining notes are on the crystal's structure and ground state.", "Without spin–orbit coupling, a narrow gap in r²SCAN+rVV10 of a compound of Sb, Te, Hg or Tl can be too wide as well as too narrow."], "caution": "Some of these results are doubtful; see the notes after them.", "values": {"mean_linear_expansion_at_300_K_1e-6_per_K": 10.5, "expansion_by_axis_at_300_K_1e-6_per_K": {"a": 8.1, "b": 8.1, "c": 15.3}, "thermal_pressure_by_axis_at_300_K_MPa_per_K": {"a": 0.94, "b": 0.94, "c": 0.58}, "compliances_at_0_K_per_TPa": {"S11 + S12": 10.4, "S13": -2.91, "S33": 35.9}, "mean_linear_expansion_by_temperature_1e-6_per_K": {"100 K": 8.1, "200 K": 10.0, "300 K": 10.5, "400 K": 10.7, "500 K": 10.8, "700 K": 10.8, "1000 K": 10.9, "1300 K": null}, "mean_linear_expansion_from_300_to_1000_K_1e-6_per_K": 10.8, "fully_quasi_harmonic_expansion_at_300_K_1e-6_per_K": null, "mean_gruneisen_parameter_at_300_K": 0.54, "mean_frequency_by_third_of_the_modes_cm-1": {"lowest": 56, "middle": 136, "highest": 212}, "gruneisen_parameter_by_third_of_the_modes": {"lowest": 0.6, "middle": 0.5, "highest": 0.5}, "part_of_mean_expansion_by_third_of_the_modes_1e-6_per_K": {"lowest": 4.0, "middle": 3.5, "highest": 3.0}, "thermal_pressure_at_300_K_MPa_per_K": 0.7, "zero_point_swelling_percent_of_volume": 0.29, "volume_at_300_K_Å3_per_atom": 30.74, "density_at_300_K_g_per_cm3": 5.33, "static_bulk_modulus_GPa": 23, "bulk_modulus_at_0_K_GPa": 22, "bulk_modulus_at_300_K_GPa": 20, "heat_capacity_at_constant_pressure_at_300_K_J_per_K_mol_atoms": 24.0, "specific_heat_at_300_K_J_per_g_K": 0.243, "calculated_wavevectors": [{"at": "Γ", "modes_as_cm-1_and_gruneisen_parameter": [[17, 6.5], [17, 6.5], [31, 8.2], [45, -0.3], [45, -0.3], [48, 0.4], [48, 0.4], [98, 0.5], [103, 1.1], [175, 0.5], [175, 0.5], [175, 0.51], [175, 0.51], [181, 0.52], [181, 0.52], [181, 0.52], [181, 0.52], [197, 0.31], [201, 0.34], [287, 0.44], [287, 0.44]]}, {"at": "q = (1/3, 0, 0)", "modes_as_cm-1_and_gruneisen_parameter": [[46, -0.4], [48, 0.3], [48, 0.4], [51, 1.0], [59, -0.3], [66, 1.1], [67, -0.3], [69, 0.0], [94, -0.1], [99, 0.5], [112, 0.5], [115, 0.8], [163, 0.7], [164, 0.8], [169, 0.6], [170, 0.65], [176, 0.61], [176, 0.64], [197, 0.43], [197, 0.3], [199, 0.48], [201, 0.39], [279, 0.44], [280, 0.46]]}, {"at": "K", "modes_as_cm-1_and_gruneisen_parameter": [[49, 0.5], [49, 0.5], [61, 0.0], [61, 0.0], [85, -0.1], [87, 0.3], [94, 0.2], [94, 0.2], [101, 0.0], [102, 0.1], [116, 0.6], [116, 0.6], [160, 0.8], [160, 0.8], [175, 0.61], [178, 0.73], [182, 0.64], [183, 0.72], [186, 0.4], [186, 0.4], [187, 0.5], [187, 0.5], [276, 0.47], [276, 0.47]]}]}, "measured": ["Measured on GaTe (C2/m): bulk modulus 30 GPa (lattice constants under pressure).", "Measured on GaTe (C2/m): bulk modulus 36.1 GPa (high-pressure diffraction).", "Measured on GaTe (monoclinic, C2/m): density 5.44 g/cm³.", "Measured on GaTe (C2/m): heat capacity 49.4 J/(mol K), or 24.7 J/(K·mol of atoms) (298 K).", "Measured on GaTe (C2/m): heat capacity 11.816 cal/(mol K), or 24.719 J/(K·mol of atoms) (298 K).", "Measured on GaTe (C2/m): heat capacity 48.96 J/(mol K), or 24.48 J/(K·mol of atoms) (298.15 K, adiabatic calorimetry).", "Measured on GaTe (C2/m): volume 29.94 Å³/atom (diffraction)."], "structure": {"cell": {"a": 4.068, "c": 16.986}, "sites": [["Ga", "4f", "1/3", "2/3", 0.1786], ["Te", "4f", "1/3", "2/3", 0.6044]], "relaxed_in": "r²SCAN+rVV10", "starting_structure": "a calculated one from the Materials Project"}, "ground_state": {"method": "r²SCAN+rVV10", "program": "dft", "energy_above_hull_meV_per_atom": 0, "magnetic_order": "none"}, "notes_on_the_results": {"notes": ["As a check, a set that samples the zone more coarsely (the 2 distinct wavevectors of a superlattice 8.1 Å across, in supercells of up to 16 atoms) gives a mean coefficient of 9.4 × 10⁻⁶/K and a mean Grüneisen parameter of 0.48, both at 300 K. Along an axis the two sets' coefficients differ by up to 1.7 × 10⁻⁶/K.", "By 1300 K its length along an axis has changed by over 1.7%, beyond which this first-order theory isn't trusted. At face value, and if the crystal stays solid, its mean coefficient is 10.9 × 10⁻⁶/K at 1300 K, which isn't counted as a result.", "The full quasi-harmonic approximation, which lets the crystal soften as it swells, gives 12.3 × 10⁻⁶/K, which differs by over 15%, and so isn't counted as a result. In our test on alkali halides it was 30 to 60% above measurement in PBEsol, and 10 to 25% in r²SCAN, while the first-order value was within 10% in both. Here the full approximation takes each frequency as a straight line in the strain. In our test on seven cubic crystals, a fifth to a third of its rise over the first-order value came from that simplification.", "In the coarser set of wavevectors, the Grüneisen parameters of the groups of modes differ by up to 0.13, and their mean frequencies by up to 6%.", "Modes with a negative Grüneisen parameter cancel 2% of what the rest adds to the mean coefficient. In the coarser set that share is 4%.", "In DFT the crystal has no imaginary mode at the wavevectors that were calculated for these numbers, at the volume that it has at rest. It is stable throughout the zone in the learned potentials PET-OMAD and PET-MAD, on structures that the potentials relaxed and DFT didn't. But in the learned potential PET-OMat, which relaxes the structure in place of DFT, the crystal has an imaginary mode of 14i cm⁻¹ at rest or under a slight strain. None of the distortions that DFT tried, which a separate search in learned potentials chose and which were frozen in with nothing relaxed, lowers its energy by as much as 0.3 meV per atom. If it has a very soft mode after all, so few wavevectors miss what that adds.", "A separate calculation of its harmonic spectrum, by frozen waves, found no imaginary mode at its own wavevectors."]}, "run_times": {"this_property": ["The learned potential PET-OMAD, relaxation, and quasi-harmonic phonons in supercells (8-atom unit cell): 1.8 min on 4 vCPUs (AMD EPYC).", "The learned potential PET-MAD, relaxation, and quasi-harmonic phonons in supercells (8-atom unit cell): 2.1 min on 4 vCPUs (AMD EPYC).", "The learned potential PET-OMat, relaxation, and quasi-harmonic phonons in supercells (8-atom unit cell): 1.7 min on 4 vCPUs (AMD EPYC).", "The learned potential PET-MAD, search for soft phonons and shears in small supercells, with nothing relaxed (8-atom unit cell, 9 irreducible q-points): 44 s on 4 vCPUs (AMD EPYC).", "The learned potential PET-OMat, search for soft phonons and shears in small supercells, with nothing relaxed (8-atom unit cell, 9 irreducible q-points): 36 s on 4 vCPUs (AMD EPYC).", "r²SCAN+rVV10 single point, 21 runs: from 10 s (8 atoms, 300 k-points) to 80 s (24 atoms, 81 k-points) on 4 vCPUs (Intel Xeon), summing to 7.7 min.", "r²SCAN+rVV10 single point, 76 runs: from 8 s (8 atoms, 240 k-points) to 1.8 min (24 atoms, 80 k-points) on 16 vCPUs, summing to 58 min.", "Together these used 16 vCPU-hours."]}}